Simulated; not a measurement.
{"formula": "Ge7Si25", "space_group": "P1", "property": "doping limits", "method": {"name": "r²SCAN supercells of the charged native defects, at one k-point, corrected for their size, and set against HSE06's band edges", "program": "VASP 6.6.1, with our DFT code for the band edges and the permittivity, and pydefect 0.10.1 for the correction", "known_error": "Where two crystals' limits differed by 0.75 eV or more, the one with the lower value had reached the higher measured carrier density in 26 of 26 p-type pairs, mostly against three oxides, and 36 of 47 n-type ones, and in wide gaps the limits can be too hopeful by 0.7 eV or more."}, "notes": ["A limit is the Fermi level at which the first of these native defects costs nothing, and says nothing of whether a dopant dissolves or is shallow."], "structure": {"cell": {"a": 6.721, "b": 6.722, "c": 15.523, "alpha": 90, "beta": 90, "gamma": 70.53}, "sites": [["Ge", "1a", 0, 0, 0], ["Ge", "1a", 0.0003, 0.5004, 0.1248], ["Ge", "1a", 0.3725, 0.873, 0.7513], ["Ge", "1a", 0.3789, 0.8723, 0.2521], ["Ge", "1a", 0.8712, 0.3775, 0.2544], ["Ge", "1a", 0.8729, 0.3722, 0.751], ["Ge", "1a", 0.9951, 0.9949, 0.2534], ["Si", "1a", -0.0001, 0.4999, 0.3804], ["Si", "1a", -0.0005, 0.4994, 0.625], ["Si", "1a", -0.0003, 0.4998, 0.8767], ["Si", "1a", 0.3733, 0.3736, 0.3782], ["Si", "1a", 0.373, 0.3732, 0.6259], ["Si", "1a", 0.3732, 0.3735, 0.8771], ["Si", "1a", 0.3729, 0.8734, 0.5022], ["Si", "1a", 0.3786, 0.8727, 0.0012], ["Si", "1a", 0.3792, 0.3729, 0.1258], ["Si", "1a", 0.4953, 0.4953, 0.2525], ["Si", "1a", 0.4949, 0.4948, 0.7514], ["Si", "1a", 0.5003, 0.0002, 0.1249], ["Si", "1a", 0.4998, -0.0002, 0.3795], ["Si", "1a", 0.4995, -0.0004, 0.625], ["Si", "1a", 0.4999, -0.0003, 0.8775], ["Si", "1a", 0.5, 0.4998, 0.0009], ["Si", "1a", 0.4995, 0.4995, 0.5021], ["Si", "1a", 0.8705, 0.8768, 0.1257], ["Si", "1a", 0.8716, 0.3773, 0.9991], ["Si", "1a", 0.8722, 0.8719, 0.3808], ["Si", "1a", 0.8722, 0.8718, 0.8747], ["Si", "1a", 0.8733, 0.3726, 0.5026], ["Si", "1a", 0.8728, 0.8726, 0.6259], ["Si", "1a", 0.9948, 0.9947, 0.7506], ["Si", "1a", 0.9995, 0.9994, 0.503]], "relaxed_in": "r²SCAN", "starting_structure": "a calculated one from the Open Quantum Materials Database"}, "values": {"host_band_gap_eV": 1.06, "p_type_limit_above_valence_band_eV": -1.49, "n_type_limit_below_conduction_band_eV": -0.91, "growth_for_these_limits": "the only one that competing phases leave", "are_only_lower_bounds": true}, "ground_state": {"method": "r²SCAN", "program": "our DFT code", "energy_above_hull_meV_per_atom": 6, "magnetic_order": "none"}, "notes_on_the_results": {"notes": ["The limits are from vacancies of Ge and Si; the vacancy of a whole Ge₄ group; interstitial Ge and Si; the antisites Ge on Si and Si on Ge. Of the sites of Ge and Si, only three each were calculated. Net charges are in brackets, with any spin. The elements' usual charges are no guide here, so each is taken with its electrons paired at growing charges of both signs, up to one that is too great for it, and beyond 4 only as far as its ions' full charges lead. Unpaired electrons are tried where one of those states has a level for them. A listed state needn't be the defect's stable one anywhere in the gap, and at a high charge may include carriers that the host traps beside it. A defect that rebuilds its bonds in a way that wasn't calculated may cost less, which would make a limit too hopeful. No group was calculated as an interstitial. The supercell has 96 atoms, and its images lie 11.0 Å apart. There, at one mean-value k-point, away from Γ, VASP relaxed 153 defect structures with PBEsol, and then, with r²SCAN, each defect's best at each charge that it held. A relaxation stops, often at its first step in the second functional, once it is predicted to gain under 4 meV more in the first or 8 meV in the second, and that gain is counted. One that runs out of steps may have up to 50 meV left. The size correction (after Kumagai and Oba) uses a static permittivity of 12.3.", "Aligned by the mean electrostatic potential, HSE06's valence-band top lies 0.23 eV below r²SCAN's, and its conduction-band bottom 0.11 eV above r²SCAN's, whose gap is 0.72 eV with the supercell's settings. The chemical potentials are bounded by the crystal's competing phases, calculated in our DFT code with r²SCAN at 0 K. Any lower form of its own formula is ignored. These energies put the crystal 6 meV per atom above its competing phases of other formulas, which is within the functional's error, so it is taken as level with them, which narrows the chemical potentials' range or fixes them.", "p-type limit: −1.49 eV, counted from the valence-band top into the gap, and so inside the band. Only with the Fermi level there would interstitial Si (2+) cost nothing. This is with chemical potentials, counted from the elements at 0 K, of 0.00 eV for Ge and 0.00 eV for Si, in equilibrium with elemental Ge and elemental Si.", "In that growth, with the Fermi level at the valence-band top, the formation energies, in the order in which the donors would pin it, are 2.98 eV for interstitial Si (2+), 3.05 eV for interstitial Ge (2+), 4.49 eV for the Si vacancy (2+), 4.75 eV for the Ge vacancy (2+), 3.86 eV for interstitial Si (+, spin 1/2), 3.94 eV for the Si vacancy (+, spin 1/2), 3.94 eV for interstitial Ge (+, spin 1/2), 4.16 eV for the Ge vacancy (+, spin 1/2) and 10.45 eV for the Ge₄ vacancy (+, spin 1/2). Where a defect costs more at a greater charge, by these energies it never takes that charge with the Fermi level in the gap. Interstitial Si (2+) has 2 Si at 2.35 to 2.44 Å and 3 Ge at 2.49 Å, and one Ge atom has moved 2.4 Å away from it.", "n-type limit: −0.91 eV, counted from the conduction-band bottom into the gap, and so inside the band. Only with the Fermi level there would the Si vacancy (4−) cost nothing. This is in the same growth.", "In that growth, with the Fermi level at the conduction-band bottom, the formation energies, in the order in which the acceptors would pin it, are 3.66 eV for the Si vacancy (4−), 2.97 eV for the Si vacancy (3−, spin 1/2), 4.19 eV for the Ge vacancy (4−), 3.48 eV for the Ge vacancy (3−, spin 1/2), 2.60 eV for the Si vacancy (2−), 3.02 eV for the Ge vacancy (2−, spin 1), 10.39 eV for the Ge₄ vacancy (5−, spin 1/2), 4.17 eV for interstitial Ge (2−), 4.18 eV for interstitial Si (2−), 9.73 eV for the Ge₄ vacancy (4−, spin 1), 9.20 eV for the Ge₄ vacancy (3−, spin 1/2), 3.09 eV for the Ge vacancy (−, spin 3/2), 4.03 eV for interstitial Ge (−, spin 1/2), 4.05 eV for interstitial Si (−, spin 1/2), 9.06 eV for the Ge₄ vacancy (2−, spin 1) and 9.23 eV for the Ge₄ vacancy (−, spin 1/2). Where a defect costs more at a greater charge, by these energies it never takes that charge with the Fermi level in the gap. Around the Si vacancy (4−), its nearest Si (at first 2.35 Å away) moves about 0.4 Å inwards, and its 3 nearest Ge (at first 2.39 Å away) move about 0.5 Å inwards.", "The Ge vacancy (4+), the Ge vacancy (3+), the Si vacancy (4+), the Si vacancy (3+), the Ge₄ vacancy (2+), interstitial Ge (4+), interstitial Ge (3+), interstitial Si (4+), interstitial Si (3+), Ge on Si (2+), Ge on Si (+), Si on Ge (2+) and Si on Ge (+) are left out, since each doesn't hold that charge here, and takes electrons from the valence band or from distant atoms. Interstitial Ge (4−), interstitial Ge (3−), interstitial Si (4−), interstitial Si (3−), Ge on Si (2−), Ge on Si (−), Si on Ge (2−) and Si on Ge (−) are left out, since each doesn't hold that charge here, and gives electrons to the conduction band or to distant atoms. The Si vacancy (−) is left out, since it gave no energy, so a limit may in truth lie deeper in the gap. Whether a defect holds a charge was tested only in PBEsol or r²SCAN, so a state that is left out might be held with the Fermi level between r²SCAN's band edge and HSE06's. Both limits lie beyond r²SCAN's own band edges, so such a state could pin the Fermi level sooner. A hole or an electron in a wide orbital that is made of a band's own states is taken to move with that band's edge from r²SCAN to HSE06. The formation energies above include that change, which is 1.40 eV for the Ge vacancy (2+), 0.94 eV for the Ge vacancy (+, spin 1/2), 1.40 eV for the Si vacancy (2+), 0.94 eV for the Si vacancy (+, spin 1/2), 0.94 eV for the Ge₄ vacancy (+, spin 1/2), 0.11 eV for interstitial Ge (+, spin 1/2), 0.11 eV for interstitial Si (+, spin 1/2), 0.44 eV for the Ge vacancy (4−), 0.22 eV for the Ge vacancy (3−, spin 1/2), 0.22 eV for the Si vacancy (4−), 0.11 eV for the Si vacancy (3−, spin 1/2), 0.11 eV for the Ge₄ vacancy (4−, spin 1) and 0.22 eV for the Ge₄ vacancy (5−, spin 1/2). Far inside a band, a charge state that wasn't calculated can form first. So may one that the defect doesn't hold at the band's edge. Such a limit can therefore be too hopeful, by up to about 1 eV.", "The remaining notes are on the crystal's structure and ground state.", "At its size, the gap in r²SCAN is typically 20 to 40% too narrow, by our tests, and can be under half the real one."]}, "run_times": {"this_property": ["Our DFT code, r²SCAN single point (32 atoms, 18 k-points): 12 s on 16 vCPUs (AMD EPYC).", "Our DFT code, HSE06 single point with band energies (32 atoms, 18 k-points, bands at 4 k-points): 5.1 min on 32 vCPUs (AMD EPYC).", "Our DFT code, r²SCAN single point with band energies (32 atoms, 40 k-points, bands at 4 k-points): 24 s on 16 vCPUs (AMD EPYC).", "Our DFT code, r²SCAN DFPT Γ-point phonons, permittivity and Born charges with their ground state (32 atoms, 32 k-points, 147-point k-mesh for the density and further k-points of its own for the field's response): 22 min on 16 vCPUs (AMD EPYC).", "pydefect, finite-size charge corrections, 186 runs: 1 to 4 s each on 4 vCPUs, summing to 7.6 min.", "Its runs, timed or not, include those on the perfect crystal, and any on an element, but not those behind its hull of competing phases."]}}